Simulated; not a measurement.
{"reaction": "In(iPr)3 → InH(iPr)2 + propene", "what": "β-Hydride elimination from iPr in triisopropylindium, in the gas", "ligands": {"iPr": "isopropyl"}, "about": "Each species is calculated as one uncharged molecule in vacuum, in its lowest form found, whatever its form in a real solid, liquid or vapour. Molecules are chosen to fill series, and some have never been made.", "series": ["β-Hydride elimination from iPr in M(iPr)3, in the gas", "β-Hydride elimination from X in InX3, in the gas", "β-Hydride elimination from iPr in In(iPr)Z2, in the gas"], "method": {"program": "The DFT code, in Gaussian basis sets, with all electrons and scalar relativity (X2C).", "structures": "Shapes, conformers and spins were searched with the learned potential OrbMol-v2. The lowest few of each spin were then relaxed in PBE0-D3(BJ), which also gave the harmonic vibrations. That used x2c-TZVPPall on C and H, and the energies' basis on other atoms.", "energies": "Single points on those structures, each with a search for lower electronic states, in x2c-TZVPPall (quadruple zeta from K on) with added diffuse functions, and with no counterpoise correction. Open shells are unrestricted, and so is a singlet where that lowers it. Each species has the spin that is lowest in ωB97M-V, which is the main method. ωB97M(2) is a double hybrid.", "CCSD(T)": "On restricted Hartree–Fock orbitals, in x2c-TZVPPall, plus MP2's change on going to x2c-QZVPPall with added diffuse functions. Hf to Hg instead have cc-pwCVTZ-PP and cc-pwCVQZ-PP, with core potentials. The valence is correlated, with any shells just under it, and the rest is frozen. It isn't extrapolated to a complete basis.", "thermal_terms": "An ideal gas at 1 bar, of rigid rotors with PBE0-D3(BJ)'s unscaled harmonic vibrations. The entropy of modes under about 100 cm⁻¹ is damped by Grimme's formula. Only one conformer counts, so entropies and free energies of floppy molecules are rough. All the methods share these terms, and the spin–orbit shift.", "charges_and_bond_orders": "Intrinsic charges and spin populations come from the DFT code's own form of intrinsic atomic orbitals, and bond orders are Wiberg–Mayer indices in similar orbitals.", "spin_orbit_coupling": "Its shift is that of self-consistent two-component PBE0, in a triple-zeta basis with spin–orbit core potentials on heavy atoms. A light degenerate radical has its first-order lowering instead, and a free F, Cl or Br atom has its hydride's shift plus that lowering (an atom's from the DFT code's built-in PBE atom)."}, "check_against_measurements": "This kind of step is unchecked, as the check had no such case. On 16 measured enthalpies of reductive elimination (of H2, CH4, SiH4 or a halogen, mostly from groups 13 and 14), ωB97M-V is off by a mean of 11 kJ/mol (3.7%), and passes the marks that were set beforehand.", "check_of_the_search": "Of 139 random reactions that were searched again, with 2.5 times the effort and other random starts, 0 of 263 species and 2 of 32 saddles came out over 4 kJ/mol lower. The largest fall in a barrier was 41 kJ/mol (13%). The reaction enthalpies moved by a mean of 0.1 kJ/mol (0.04%). That leaves out 1 whose repeat hadn't ended.", "products_less_reactants": {"enthalpy_at_298_K_kJ_per_mol": {"ωB97M-V": 78.5, "PBE0-D3(BJ)": 90.2, "r²SCAN-D4": 81.6, "ωB97M(2)": 82.7, "CCSD(T)": 82.3}, "agreement": "The 5 values agree on its sign. They span 12 kJ/mol, or 15% of ωB97M-V's.", "its_parts_kJ_per_mol": {"ωB97M-V electronic energy": 96.1, "spin–orbit shift": 0.0, "PBE0-D3(BJ) zero-point energy": -18.1, "heating to 298 K": 0.5}, "PBE0-D3(BJ)_entropy_at_298_K_J_per_mol_K": 169, "ωB97M-V_Gibbs_energy_at_1_bar_kJ_per_mol": {"298 K": 28, "500 K": -9, "700 K": -46}, "D3(BJ)_dispersion's_part_of_PBE0's_value_kJ_per_mol": 15.1}, "barrier": {"path": "One step, in the reactant's spin, in which a hydrogen moves from the ligand's β carbon to the centre, through a four-membered ring. No other mechanism was searched, and one may be faster.", "search": "It's the lowest found in 32 tries with the learned potential OrbMol-v2, refined in PBE0-D3(BJ). Only the potential's own saddle, which lies close by, was followed downhill to both sides.", "check_against_measurements": "This reaction counts as unchecked, as the check had too few cases like it. A check on 9 measured activation energies (of β-hydride elimination from alkyls of B, Al and Ga, and of the decay of SiH4, Si2H6 and GeH4) missed its marks, as only 5 gave a saddle in PBE0. With ωB97M-V added for such saddles, 9 of the same cases give one, and ωB97M-V is off by a mean of 10 kJ/mol (6.3%), and most on Si2H6, whose saddle lies under its products. Its changes between like molecules are 83% off, and too few are clear for a verdict.", "from_the_separate_reactants_to_the_saddle_without_tunnelling": {"enthalpy_at_298_K_kJ_per_mol": {"ωB97M-V": 138.8, "PBE0-D3(BJ)": 133.9, "r²SCAN-D4": 118.7, "ωB97M(2)": 139.2, "CCSD(T)": 138.0}, "agreement": "The 5 values agree on its sign. They span 20 kJ/mol, or 15% of ωB97M-V's.", "its_parts_kJ_per_mol": {"ωB97M-V electronic energy": 152.5, "spin–orbit shift": 0.3, "PBE0-D3(BJ) zero-point energy": -11.8, "heating to 298 K": -2.2}, "PBE0-D3(BJ)_entropy_at_298_K_J_per_mol_K": -27, "ωB97M-V_Gibbs_energy_at_1_bar_kJ_per_mol": {"298 K": 147, "500 K": 152, "700 K": 156}, "D3(BJ)_dispersion's_part_of_PBE0's_value_kJ_per_mol": -3.0}, "saddle_in_PBE0-D3(BJ)": {"imaginary_wavenumber_cm⁻¹": 918, "breaking": [{"bond": "C–H", "length_Å": 1.654, "order": 0.34}, {"bond": "In–C", "length_Å": 2.402, "order": 0.46}], "forming": [{"bond": "In–H", "length_Å": 1.883, "order": 0.51}], "moving_hydrogen's_intrinsic_charge_e": -0.12, "centre's_intrinsic_charge_e": 0.7, "atoms_Å": "In 0.000 0.000 0.000; C -1.646 -1.891 1.778; C -0.972 -0.529 1.876; C -1.949 0.542 2.330; H -0.947 -2.683 1.501; H -2.452 -1.890 1.039; H -2.095 -2.172 2.739; H -0.154 -0.593 2.600; H -2.774 0.656 1.623; H -2.386 0.282 3.303; H -1.478 1.521 2.435; C -0.226 -1.720 -2.540; C 0.800 -0.836 -1.846; C 1.301 0.261 -2.769; H -0.566 -2.542 -1.906; H -1.109 -1.150 -2.840; H 0.194 -2.163 -3.453; H 1.649 -1.454 -1.539; H 0.492 0.936 -3.064; H 2.086 0.866 -2.310; H 1.717 -0.164 -3.691; C 1.787 1.720 2.143; C 1.603 1.667 0.650; C 0.622 2.440 0.006; H 2.244 0.811 2.537; H 2.428 2.558 2.442; H 0.833 1.849 2.659; H 2.474 1.403 0.059; H -0.013 3.092 0.596; H -0.741 1.655 -0.507; H 0.785 2.777 -1.010"}}, "rates": {"method": "Transition-state theory for this one path, with no tunnelling or recrossing. It's capped where the step or its reverse would outrun the collisions of hard spheres 5 Å across. It's the forward rate alone, in the high-pressure limit, so a small molecule at a reactor's pressure can be far slower, and a surface far faster. The rates aren't checked against measurements, and an error of 10 kJ/mol changes one 8-fold at 300 °C. The methods share their entropies, whose error can be tenfold too, and isn't in the spread.", "200 °C": {"log10_of_the_rate_per_s": {"ωB97M-V": -3.7, "PBE0-D3(BJ)": -3.1, "r²SCAN-D4": -1.4, "ωB97M(2)": -3.7, "CCSD(T)": -3.6}, "spread_across_methods_in_powers_of_ten": 2.3, "in_ωB97M-V": {"set_by": "the saddle", "ΔH_kJ_per_mol": 138, "log10_of_the_prefactor_of_exp(−ΔH/RT)_per_s": 11.6}}, "300 °C": {"log10_of_the_rate_per_s": {"ωB97M-V": -0.9, "PBE0-D3(BJ)": -0.4, "r²SCAN-D4": 0.9, "ωB97M(2)": -0.9, "CCSD(T)": -0.8}, "spread_across_methods_in_powers_of_ten": 1.9, "in_ωB97M-V": {"set_by": "the saddle", "ΔH_kJ_per_mol": 138, "log10_of_the_prefactor_of_exp(−ΔH/RT)_per_s": 11.7}}, "400 °C": {"log10_of_the_rate_per_s": {"ωB97M-V": 1.1, "PBE0-D3(BJ)": 1.5, "r²SCAN-D4": 2.7, "ωB97M(2)": 1.1, "CCSD(T)": 1.2}, "spread_across_methods_in_powers_of_ten": 1.6, "in_ωB97M-V": {"set_by": "the saddle", "ΔH_kJ_per_mol": 138, "log10_of_the_prefactor_of_exp(−ΔH/RT)_per_s": 11.8}}}, "species": [{"species": "In(iPr)3", "name": "triisopropylindium", "formula": "C9H21In", "spin": "singlet", "starts_relaxed": {"by the learned potential": 32, "by DFT, until clearly higher": 2}, "in_PBE0-D3(BJ)": {"bonds_to_the_centre": [{"ligand": "iPr", "count": 3, "distances_Å": {"In–C": 2.198}, "bond_order": 0.8, "relaxed_force_constant_N_per_m": 163, "ligand's_intrinsic_charge_e": -0.29}], "angles_degrees": {"C–In–C": [119, 120, 121]}, "centre's_charge_e": {"intrinsic": 0.88, "Bader": 1.17}, "dipole_moment_D": 0.42, "highest_filled_level_eV": -6.06, "orbital_gap_eV": 4.99, "zero_point_energy_kJ_per_mol": 727.5, "entropy_at_298_K_J_per_mol_K": 549, "strongest_harmonic_infrared_bands_[cm⁻¹,km/mol]": [[1491, 40], [3000, 465], [3067, 212], [3096, 53], [3103, 122]], "atoms_Å": "In 0.000 0.000 0.000; C -1.454 -2.274 1.561; C -1.324 -0.759 1.581; C -2.689 -0.089 1.460; H -0.496 -2.778 1.712; H -1.861 -2.633 0.611; H -2.133 -2.626 2.349; H -0.878 -0.456 2.533; H -3.173 -0.320 0.506; H -3.371 -0.433 2.249; H -2.630 1.000 1.542; C -1.524 -1.187 -2.422; C -0.085 -0.935 -1.987; C 0.683 -0.157 -3.047; H -2.074 -1.800 -1.704; H -2.081 -0.253 -2.545; H -1.562 -1.703 -3.390; H 0.403 -1.908 -1.851; H 0.238 0.826 -3.224; H 1.727 0.006 -2.770; H 0.677 -0.684 -4.010; C 1.253 2.160 1.849; C 1.295 1.732 0.389; C 0.945 2.890 -0.538; H 1.559 1.359 2.526; H 1.916 3.015 2.033; H 0.247 2.468 2.150; H 2.311 1.398 0.149; H -0.077 3.246 -0.377; H 1.036 2.620 -1.592; H 1.605 3.750 -0.363"}}, {"species": "InH(iPr)2", "name": "hydridodiisopropylindium", "formula": "C6H15In", "spin": "singlet", "starts_relaxed": {"by the learned potential": 32, "by DFT, until clearly higher": 3}, "in_PBE0-D3(BJ)": {"bonds_to_the_centre": [{"ligand": "H", "count": 1, "distances_Å": {"In–H": 1.746}, "bond_order": 0.91, "relaxed_force_constant_N_per_m": 171, "ligand's_intrinsic_charge_e": -0.19}, {"ligand": "iPr", "count": 2, "distances_Å": {"In–C": 2.189}, "bond_order": 0.82, "relaxed_force_constant_N_per_m": 168, "ligand's_intrinsic_charge_e": -0.28}], "angles_degrees": {"C–In–C": [121], "C–In–H": [119, 120]}, "centre's_charge_e": {"intrinsic": 0.76, "Bader": 1.15}, "dipole_moment_D": 0.83, "highest_filled_level_eV": -6.25, "orbital_gap_eV": 4.91, "zero_point_energy_kJ_per_mol": 500.1, "entropy_at_298_K_J_per_mol_K": 454, "strongest_harmonic_infrared_bands_[cm⁻¹,km/mol]": [[451, 139], [1731, 317], [3004, 276], [3070, 134], [3104, 110]], "atoms_Å": "In 0.000 0.000 0.000; H -1.529 0.642 0.547; C -0.254 -2.757 1.401; C 0.358 -2.155 0.143; C 1.833 -2.510 0.015; H -0.124 -3.846 1.421; H -1.323 -2.551 1.482; H 0.222 -2.369 2.307; H -0.172 -2.569 -0.724; H 2.416 -2.114 0.852; H 2.279 -2.118 -0.903; H 1.982 -3.597 0.014; C 1.005 2.763 -1.032; C 1.534 1.362 -0.766; C 2.726 1.391 0.186; H 0.189 2.770 -1.758; H 1.796 3.417 -1.422; H 0.626 3.230 -0.118; H 1.868 0.925 -1.714; H 3.521 2.041 -0.200; H 3.162 0.401 0.339; H 2.453 1.786 1.169"}}, {"species": "propene", "name": "propene", "formula": "C3H6", "smiles": "C=CC", "spin": "singlet"}], "run_times": ["search over shapes, conformers and spins, with the learned potential OrbMol-v2, 3 runs (9 to 31 atoms): 18 to 173 s each on 4 vCPUs (AMD EPYC).", "PBE0-D3(BJ) relaxations and vibrations, in the DFT code (31 atoms): 346 s on 16 vCPUs (AMD EPYC).", "single points in four functionals, with PBE0's charges and bond orders, in the DFT code, 2 runs (31 atoms): 175 to 180 s each on 16 vCPUs (AMD EPYC).", "PBE0-D3(BJ) relaxations and vibrations, in the DFT code (22 atoms): 268 s on 8 vCPUs (AMD EPYC).", "single points in four functionals, with PBE0's charges and bond orders, in the DFT code (22 atoms): 179 s on 8 vCPUs (AMD EPYC).", "PBE0-D3(BJ) relaxations and vibrations, in the DFT code (9 atoms): 12 s on 4 vCPUs (AMD EPYC).", "single points in four functionals, with PBE0's charges and bond orders, in the DFT code (9 atoms): 27 s on 4 vCPUs (AMD EPYC).", "PBE0 single points without and with spin–orbit coupling, in the DFT code, 3 runs (22 to 31 atoms): 16 to 30 s each on 8 vCPUs (AMD EPYC).", "CCSD(T) in a triple-zeta basis, and MP2 in a quadruple-zeta one, in the DFT code (31 atoms): 52 s on one H100.", "CCSD(T) in a triple-zeta basis, and MP2 in a quadruple-zeta one, in the DFT code (22 atoms): 279 s on 32 vCPUs (AMD EPYC).", "PBE0 single points without and with spin–orbit coupling, in the DFT code (9 atoms): 4 s on 4 vCPUs (AMD EPYC).", "CCSD(T) in a triple-zeta basis, and MP2 in a quadruple-zeta one, in the DFT code (9 atoms): 7 s on 8 vCPUs (AMD EPYC).", "search for the saddle point, with the learned potential OrbMol-v2 (31 atoms): 952 s on 4 vCPUs (AMD EPYC).", "PBE0-D3(BJ) saddle search and vibrations, in the DFT code (31 atoms): 158 s on 16 vCPUs (AMD EPYC).", "CCSD(T) in a triple-zeta basis, and MP2 in a quadruple-zeta one, in the DFT code (31 atoms): 41 s on one H200."]}